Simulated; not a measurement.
{"formula": "Ba3Zn2Ga3", "space_group": "Cmcm", "property": "plasma frequency and Fermi velocity", "method": {"name": "r²SCAN", "program": "The DFT code and BoltzTraP2 26.3.1", "known_error": "In our tests on 28 metals, its plasma frequencies missed the measured ones by 13% in the median and were mostly too high, most of all in the magnets Fe and FeSn, at 1.7 and 2.6 times the measured."}, "notes": ["BoltzTraP2 interpolated the bands from 1455 irreducible k-points. The sums over the Fermi surface are at 300 K, without spin–orbit coupling. The plasma frequency is Drude's, unscreened. All electrons are taken to have one mean free path λ, which isn't calculated. Correlations that make electrons heavier are left out."], "values": {"plasma_frequency_eV": 2.74, "rms_fermi_velocity_1e5_m_per_s": 3.84, "resistivity_times_mean_free_path_1e-16_ohm_m2": 27.2, "lowest_plasma_frequency_eV": 1.92, "highest_plasma_frequency_eV": 3.51, "resistivity_times_mean_free_path_along_best_axis_1e-16_ohm_m2": 17.7, "resistivity_times_mean_free_path_along_worst_axis_1e-16_ohm_m2": 54.4}, "structure": {"cell": {"a": 4.336, "b": 12.592, "c": 16.796}, "sites": [["Ba", "4c", 0, 0.1555, 0.25], ["Ba", "8f", 0, 0.4539, 0.1032], ["Zn", "8f", 0, 0.2511, 0.609], ["Ga", "4c", 0, 0.8592, 0.25], ["Ga", "8f", 0, 0.182, 0.0334]], "relaxed_in": "r²SCAN", "starting_structure": "a calculated one from the Alexandria database"}, "ground_state": {"method": "r²SCAN", "program": "dft", "energy_above_hull_meV_per_atom": 50, "magnetic_order": "none"}, "notes_on_the_results": {"notes": ["The plasma frequency is 3.51 eV along a, 2.57 along c and 1.92 along b, with a root mean square of 2.74. On their own k-mesh, these sums have 0.56 states per eV and atom at the Fermi level.", "The resistivity times λ is 17.7 × 10⁻¹⁶ Ω m² along a, 28.2 along c and 54.4 along b, with a harmonic mean of 27.2."]}, "run_times": {"this_property": ["r²SCAN single point with band energies, 9 runs (16 atoms, 120 k-points): from 13 s (bands at 48 k-points) to 1.8 min (bands at 1,455 k-points) on 16 vCPUs (AMD EPYC), summing to 6.5 min.", "BoltzTraP2, band interpolation and Boltzmann transport, 5 runs (16 atoms, 10 bands): from 3 s (48 irreducible k-points) to 11 s (1,455 irreducible k-points) on 4 vCPUs (AMD EPYC), summing to 28 s.", "Together these used 1.8 vCPU-hours."]}}